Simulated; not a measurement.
{"property": "core-level binding energies and their shifts (XPS)", "surface": "bare Ir(111)", "species": "Ir(MeCp)(chd) ((1,3-cyclohexadiene)(methylcyclopentadienyl)iridium), adsorbed whole. Its Ir is bonded to 3 Ir of the surface; 4 of its C are each bonded to 1 Ir of the surface. Within the adsorbate 4 Ir–C bonds opened.", "structure_from": "r²SCAN+rVV10 in our DFT code relaxed it, after a search with a learned potential. It's the lowest structure found in which the adsorbate stays whole, and its reactions, which may lead lower, weren't searched for. In that functional it lies at -3.50 eV from the clean slab and the free adsorbate.", "series": ["Core levels after adsorption of compounds of Ir on bare Ir(111), changing the ligands"], "slab": "The slab was cut from the bulk crystal, with 4 atomic layers. The lowest 2 are held at the bulk's places. Here its cell has 65 Ir, 12 C and 15 H in all, on 1.02 nm², which makes 0.98 of the added species per nm².", "definition": "A binding energy is the energy that takes one electron out of that atom's core shell, with the other electrons relaxed and the nuclei held, as in the main line of an X-ray photoelectron spectrum (XPS). It counts from the Fermi level. For a shift from a gas, the clean face's work function is added. A shift is this line less the other, so that a positive one is a higher binding energy. Its initial-state part is the change in the depth of the shell's Kohn–Sham level without a hole, and its final-state part is the rest, which is negative where the hole is better screened. Satellites, multiplets and vibrations are left out.", "method": "Plane-wave PAW DFT in VASP 6.6.1, in r²SCAN, RPBE and PBEsol, all on that one structure, with a cutoff of 450 eV, real-space projectors, Gaussian smearing of 0.15 eV, a shifted 3×3 mesh, and the Coulomb kernel cut off across the vacuum. The PAW files are Ir, C and H. Each energy is the difference of two self-consistent total energies, with and without the hole (ΔSCF). The hole is spherical and has no spin, and the rest of the core is frozen. The runs have no spin. The electron goes to the Fermi level. Our own classical correction, for a charge and its mirror image with the calculated dipole, takes out the repulsion of the hole's periodic images. Charges are Bader's, from critic2, and count the hole's own. They're only a rough guide to a shift, since a hole makes its atom's basin swell, and the border between two atoms of one element moves easily. So a species' gain of Bader electrons overstates what the hole draws from the slab, most of all where its atom is bonded to the surface. A bond here is a distance within about 0.4 Å of the sum of two covalent radii.", "scale": "The calculation gives only differences, so each functional is made to match one measured line of each element, which no shift depends on: Ir 4f7/2 at 60.8 eV from the Fermi level in iridium (as given by the X-Ray Data Booklet); C 1s at 290.84 eV in CH4 gas (as given by Wang and Chong, 2025).", "known_errors": "Our lab check was on faces of metals, clean and with atoms or small molecules. r²SCAN missed 19 measured shifts of the substrate's own top atoms by 0.07 eV on average, or 20% of their mean size (RPBE by 0.06 eV and PBEsol by 0.06 eV), and by 0.1 at most, and had the right sign in 15 of the 15 of 0.2 eV or more. It missed 34 binding energies by 0.20 eV on average, or 0.05% (RPBE by 0.26 eV and PBEsol by 0.27 eV), and by 0.7 at most. In a change of those from one species or surface to another it missed by 0.29 eV, or 23% of the changes' mean size. That met our own marks. It had no case like this one, with such a species on this sort of substrate, so these values' errors may be larger. A transition metal's own line in a compound is less sure: r²SCAN missed 6 measured shifts of Ti, Cr, Fe and Co between gases by 0.45 eV on average, or 18% (HSE06 by 0.30 eV). On the molecules by which we chose the PAW files, r²SCAN's shifts differed on average from those of all-electron PySCF, whose whole core relaxes, by 0.05 eV for C (1%; 10 molecules; 0.03 eV in the final-state part alone). No all-electron calculation has tested the frozen core of Ir. In tests on Al, Cu or Ru, a line moved by 0.02 eV on average and 0.07 at most with the holes twice as far apart, at the same coverage (6 holes, in PBEsol); by 0.01 eV on average and 0.02 at most with a finer k-mesh (6 holes, in PBEsol); by 0.04 eV on average and 0.14 at most with a cutoff of 600 eV and exact projectors (6 holes, in r²SCAN). At the top of a tall species the holes' distance moved one by 0.11 eV. No thicker slab of a metal was tested. No shift of a surface species from a free molecule was checked against measurements, and such a one also has the error of the face's vacuum level. The lines are for this coverage, and include the field of the species in the other cells. In three PBEsol tests outside metals, a quarter of the coverage moved a line by 0.14 to 0.37 eV, or 14 to 27% of the species' change to the vacuum level. A line also depends on its structure: bonds 0.02 Å shorter moved one molecule's Hf 4f by 0.22 eV.", "doubts_on_the_structure": ["It counts as whole, but has 4 Ir–C bonds stretched by over 18%, and so has gone part of the way to a reaction."], "substrate": {"about": "Its own lines are of a hole in a supercell of 64 atoms of the bulk crystal, at the slab's calculated lattice. The scales' crystals have lattices of their own, so even a pure metal's line can differ a little from the one that sets its scale.", "binding_energy_eV": {"Ir 4f7/2": {"r²SCAN": 60.81, "RPBE": 60.81, "PBEsol": 60.81}}, "clean_face's_work_function_eV": {"r²SCAN": 5.56, "RPBE": 5.35, "PBEsol": 5.64}, "work_function_with_the_species_in_r²SCAN_eV": 3.88}, "lines": [{"line": "Ir 4f7/2", "atom": "Ir1", "which_is": "Ir in Ir(MeCp)(chd), bonded to 5 C, and to 3 Ir of the surface", "atoms_like_it_with_itself": 1, "bond_lengths_ang": {"C": [2.11, 2.14, 2.15, 2.18, 2.23], "surface Ir": [2.55, 2.58, 2.8]}, "height_over_the_clean_face's_outermost_heavy_atom_ang": 2.1, "binding_energy_eV": {"r²SCAN": 60.88, "RPBE": 60.83, "PBEsol": 60.78}, "shifts": [{"from": "the substrate's own line", "eV": {"r²SCAN": 0.07, "RPBE": 0.03, "PBEsol": -0.02}, "initial-state_part_in_r²SCAN_eV": -0.46, "final-state_part_in_r²SCAN_eV": 0.53}, {"from": "free Ir(MeCp)(chd)'s Ir bonded to 9 C", "eV": {"r²SCAN": -0.21, "RPBE": -0.33, "PBEsol": -0.14}, "initial-state_part_in_r²SCAN_eV": 2.37, "final-state_part_in_r²SCAN_eV": -2.58}], "in_r²SCAN": {"bader_charge_without_and_with_the_hole_e": [0.37, 0.17], "species'_gain_of_bader_electrons_with_the_hole": 1.04, "correction_for_the_hole's_images_already_included_eV": 0.0}}, {"line": "C 1s", "atom": "C2", "which_is": "C in Ir(MeCp)(chd), bonded to H and 2 C, and to Ir of the surface", "atoms_like_it_with_itself": 2, "bond_lengths_ang": {"H": [1.09], "C": [1.48, 1.51], "surface Ir": [2.1]}, "height_over_the_clean_face's_outermost_heavy_atom_ang": 2.1, "binding_energy_eV": {"r²SCAN": 283.57, "RPBE": 283.66, "PBEsol": 283.76}, "shifts": [{"from": "free Ir(MeCp)(chd)'s C bonded to H, 2 C and Ir (the mean of 2 such atoms, at 290.08 eV in r²SCAN)", "eV": {"r²SCAN": -0.95, "RPBE": -0.99, "PBEsol": -0.79}, "initial-state_part_in_r²SCAN_eV": 1.37, "final-state_part_in_r²SCAN_eV": -2.32}], "in_r²SCAN": {"bader_charge_without_and_with_the_hole_e": [-0.08, -1.07], "species'_gain_of_bader_electrons_with_the_hole": 0.95, "correction_for_the_hole's_images_already_included_eV": 0.0}}, {"line": "C 1s", "atom": "C3", "which_is": "C in Ir(MeCp)(chd), bonded to H and 2 C, and to Ir of the surface", "atoms_like_it_with_itself": 1, "bond_lengths_ang": {"H": [1.09], "C": [1.44, 1.48], "surface Ir": [2.21]}, "height_over_the_clean_face's_outermost_heavy_atom_ang": 2.1, "binding_energy_eV": {"r²SCAN": 284.11, "RPBE": 284.15, "PBEsol": 284.25}, "shifts": [{"from": "free Ir(MeCp)(chd)'s C bonded to H, 2 C and Ir (the one at 290.02 eV in r²SCAN, 1.42, 1.43 and 2.27 Å from its heavy neighbours)", "eV": {"r²SCAN": -0.34, "RPBE": -0.44, "PBEsol": -0.24}, "initial-state_part_in_r²SCAN_eV": 2.03, "final-state_part_in_r²SCAN_eV": -2.37}], "in_r²SCAN": {"bader_charge_without_and_with_the_hole_e": [-0.14, -1.15], "species'_gain_of_bader_electrons_with_the_hole": 0.9, "correction_for_the_hole's_images_already_included_eV": 0.0}}, {"line": "C 1s", "atom": "C4", "which_is": "C in Ir(MeCp)(chd), bonded to 3 C, and to Ir of the surface", "atoms_like_it_with_itself": 1, "bond_lengths_ang": {"C": [1.44, 1.5, 1.51], "surface Ir": [2.2]}, "height_over_the_clean_face's_outermost_heavy_atom_ang": 2.4, "binding_energy_eV": {"r²SCAN": 284.04, "RPBE": 284.08, "PBEsol": 284.23}, "shifts": [{"from": "free Ir(MeCp)(chd)'s C bonded to 3 C and Ir", "eV": {"r²SCAN": -0.79, "RPBE": -0.88, "PBEsol": -0.67}, "initial-state_part_in_r²SCAN_eV": 1.66, "final-state_part_in_r²SCAN_eV": -2.45}], "in_r²SCAN": {"bader_charge_without_and_with_the_hole_e": [-0.08, -1.1], "species'_gain_of_bader_electrons_with_the_hole": 0.94, "correction_for_the_hole's_images_already_included_eV": 0.0}}, {"line": "C 1s", "atom": "C5", "which_is": "C in Ir(MeCp)(chd), bonded to H, 2 C and Ir", "atoms_like_it_with_itself": 5, "bond_lengths_ang": {"H": [1.09], "C": [1.42, 1.51], "Ir": [2.23]}, "height_over_the_clean_face's_outermost_heavy_atom_ang": 3.9, "binding_energy_eV": {"r²SCAN": 283.9, "RPBE": 283.94, "PBEsol": 284.04}, "shifts": [{"from": "free Ir(MeCp)(chd)'s C bonded to H, 2 C and Ir (the one at 289.46 eV in r²SCAN, 1.44, 1.52 and 2.13 Å from its heavy neighbours)", "eV": {"r²SCAN": 0.0, "RPBE": -0.14, "PBEsol": 0.04}, "initial-state_part_in_r²SCAN_eV": 2.19, "final-state_part_in_r²SCAN_eV": -2.19}], "in_r²SCAN": {"bader_charge_without_and_with_the_hole_e": [-0.12, -1.15], "species'_gain_of_bader_electrons_with_the_hole": 0.88, "range_of_the_like_atoms'_initial-state_shifts_from_this_one_eV": [-0.33, 0.3], "correction_for_the_hole's_images_already_included_eV": -0.03}}, {"line": "C 1s", "atom": "C6", "which_is": "C in Ir(MeCp)(chd), bonded to 3 H and C", "atoms_like_it_with_itself": 1, "bond_lengths_ang": {"H": [1.09, 1.09, 1.1], "C": [1.5]}, "height_over_the_clean_face's_outermost_heavy_atom_ang": 3.0, "binding_energy_eV": {"r²SCAN": 284.24, "RPBE": 284.26, "PBEsol": 284.2}, "shifts": [{"from": "free Ir(MeCp)(chd)'s C bonded to 3 H and C", "eV": {"r²SCAN": -0.81, "RPBE": -0.92, "PBEsol": -0.76}, "initial-state_part_in_r²SCAN_eV": 1.29, "final-state_part_in_r²SCAN_eV": -2.1}], "in_r²SCAN": {"bader_charge_without_and_with_the_hole_e": [-0.02, -1.14], "species'_gain_of_bader_electrons_with_the_hole": 0.67, "correction_for_the_hole's_images_already_included_eV": -0.03}}, {"line": "C 1s", "atom": "C7", "which_is": "C in Ir(MeCp)(chd), bonded to 2 H and 2 C", "atoms_like_it_with_itself": 2, "bond_lengths_ang": {"H": [1.09, 1.1], "C": [1.51, 1.54]}, "height_over_the_clean_face's_outermost_heavy_atom_ang": 5.1, "doubt": "With a hole in every cell the work function is under 2 eV, so the species probably draws too many electrons. In one such test, putting the holes twice as far apart cut those by 30%, and the line by 0.11 eV. The hole draws much of an electron from the slab, although it lies over 4 Å above the surface. That state may be weak in a spectrum, whose main line would then lie higher.", "binding_energy_eV": {"r²SCAN": 284.85, "RPBE": 284.89, "PBEsol": 284.89}, "shifts": [{"from": "free Ir(MeCp)(chd)'s C bonded to 2 H and 2 C", "eV": {"r²SCAN": 0.57, "RPBE": 0.44, "PBEsol": 0.61}, "initial-state_part_in_r²SCAN_eV": 2.15, "final-state_part_in_r²SCAN_eV": -1.58}], "in_r²SCAN": {"bader_charge_without_and_with_the_hole_e": [0.04, -1.04], "species'_gain_of_bader_electrons_with_the_hole": 0.83, "correction_for_the_hole's_images_already_included_eV": -0.17}}, {"line": "Ir 4f7/2", "atom": "Ir8", "which_is": "surface Ir bonded to 9 Ir, and to 2 C of the species", "atoms_like_it_with_itself": 1, "bond_lengths_ang": {"Ir": "2.69 to 2.86", "species C": [2.2, 2.21]}, "height_over_the_clean_face's_outermost_heavy_atom_ang": 0.2, "binding_energy_eV": {"r²SCAN": 60.65, "RPBE": 60.65, "PBEsol": 60.65}, "shifts": [{"from": "the substrate's own line", "eV": {"r²SCAN": -0.16, "RPBE": -0.15, "PBEsol": -0.16}, "initial-state_part_in_r²SCAN_eV": -0.35, "final-state_part_in_r²SCAN_eV": 0.19}], "in_r²SCAN": {"bader_charge_without_and_with_the_hole_e": [0.06, -0.1], "correction_for_the_hole's_images_already_included_eV": 0.0}}, {"line": "Ir 4f7/2", "atom": "Ir9", "which_is": "surface Ir bonded to 9 Ir, and to C and Ir of the species", "atoms_like_it_with_itself": 1, "bond_lengths_ang": {"Ir": "2.70 to 2.89", "species C": [2.16], "species Ir": [2.8]}, "height_over_the_clean_face's_outermost_heavy_atom_ang": 0.3, "binding_energy_eV": {"r²SCAN": 60.46, "RPBE": 60.47, "PBEsol": 60.48}, "shifts": [{"from": "the substrate's own line", "eV": {"r²SCAN": -0.35, "RPBE": -0.33, "PBEsol": -0.33}, "initial-state_part_in_r²SCAN_eV": -0.49, "final-state_part_in_r²SCAN_eV": 0.14}], "in_r²SCAN": {"bader_charge_without_and_with_the_hole_e": [0.01, -0.15], "correction_for_the_hole's_images_already_included_eV": 0.0}}, {"line": "Ir 4f7/2", "atom": "Ir10", "which_is": "surface Ir bonded to 9 Ir, and to C of the species", "atoms_like_it_with_itself": 1, "bond_lengths_ang": {"Ir": "2.69 to 2.78", "species C": [2.1]}, "height_over_the_clean_face's_outermost_heavy_atom_ang": 0.0, "binding_energy_eV": {"r²SCAN": 60.51, "RPBE": 60.52, "PBEsol": 60.52}, "shifts": [{"from": "the substrate's own line", "eV": {"r²SCAN": -0.3, "RPBE": -0.29, "PBEsol": -0.29}, "initial-state_part_in_r²SCAN_eV": -0.42, "final-state_part_in_r²SCAN_eV": 0.12}], "in_r²SCAN": {"bader_charge_without_and_with_the_hole_e": [0.06, -0.12], "correction_for_the_hole's_images_already_included_eV": 0.0}}, {"line": "Ir 4f7/2", "atom": "Ir11", "which_is": "surface Ir bonded to 9 Ir, and to Ir of the species", "atoms_like_it_with_itself": 2, "bond_lengths_ang": {"Ir": "2.67 to 2.82", "species Ir": [2.55]}, "height_over_the_clean_face's_outermost_heavy_atom_ang": 0.0, "binding_energy_eV": {"r²SCAN": 60.43, "RPBE": 60.44, "PBEsol": 60.45}, "shifts": [{"from": "the substrate's own line", "eV": {"r²SCAN": -0.38, "RPBE": -0.37, "PBEsol": -0.36}, "initial-state_part_in_r²SCAN_eV": -0.4, "final-state_part_in_r²SCAN_eV": 0.02}], "in_r²SCAN": {"bader_charge_without_and_with_the_hole_e": [-0.09, -0.25], "range_of_the_like_atoms'_initial-state_shifts_from_this_one_eV": [0.0, 0.06], "correction_for_the_hole's_images_already_included_eV": 0.0}}], "agreement_of_the_functionals": {"shifts_whose_sign_they_agree_on": 10, "shifts_whose_sign_they_disagree_on": 0, "other_shifts_within_0.1_eV_of_zero_in_one_or_more": 2, "their_mean_span": "0.12 eV, or 30% of the shifts' mean size"}, "clean_face's_top_atoms'_binding_energies_in_r²SCAN_eV": ["Ir bonded to 9 Ir, 0.0 Å deep: 60.34", "Ir bonded to 12 Ir, 2.2 Å deep: 60.96"], "structure": {"about": "In Å, with z along the outward normal. The atoms with lines are numbered, and the rest of the species and the slab's nearest atoms follow.", "cell_ang": [[10.844, 0.0, 0.0], [-5.422, 9.391, 0.0], [0.0, 0.0, 23.0]], "atoms": ["Ir1 0.00 0.00 0.00", "C2 4.11 0.70 -0.09", "C3 4.16 -0.78 -0.03", "C4 2.86 -1.34 0.25", "C5 -0.32 1.33 1.77", "C6 2.68 -2.67 0.91", "C7 -0.05 -0.86 2.97", "Ir8 3.20 -1.36 -1.92", "Ir9 1.78 1.07 -1.88", "Ir10 4.52 1.07 -2.11", "Ir11 0.48 -1.35 -2.11", "C 1.99 -0.18 0.68", "C 2.65 1.03 0.10", "H 1.98 -0.17 1.78", "H 1.71 -3.11 0.64", "H 3.46 -3.38 0.62", "H 2.70 -2.54 2.00", "H 5.08 -1.31 0.22", "H 4.84 1.25 0.52", "H 2.44 1.98 0.58", "C 0.14 0.67 3.04", "C -0.66 -1.27 1.65", "C -1.75 -0.50 1.13", "C -1.55 0.92 1.18", "H -0.43 1.09 3.88", "H 1.18 0.93 3.24", "H 0.90 -1.38 3.12", "H -0.70 -1.21 3.78", "H -0.67 -2.33 1.43", "H -2.59 -0.94 0.61", "H -2.23 1.59 0.67", "H -0.04 2.37 1.62", "Ir 5.92 -1.31 -2.15", "Ir -0.92 1.10 -2.15", "Ir 1.83 -0.51 -4.25", "Ir 1.80 -3.66 -2.16", "Ir -0.89 -3.65 -2.15", "Ir 3.16 1.82 -4.31", "Ir 5.87 1.82 -4.32", "Ir 4.55 -3.68 -2.16", "Ir 4.52 -0.50 -4.31", "Ir 0.47 -2.87 -4.34", "Ir 5.89 3.40 -2.15", "Ir 0.47 3.42 -2.15", "Ir -0.87 -0.51 -4.31", "Ir 3.17 3.43 -2.16", "Ir -2.24 -1.30 -2.14", "Ir 7.25 1.06 -2.17", "Ir 3.18 -2.84 -4.30", "Ir 0.47 1.82 -4.30", "Ir -2.26 3.40 -2.16"]}, "run_times": ["the ground state of a slab in VASP, in PBEsol and then RPBE and then r²SCAN (92 atoms): 2,962 s on 16 vCPUs (AMD EPYC).", "a core hole of a slab in VASP, in PBEsol and then RPBE and then r²SCAN, 11 runs (92 atoms): 1,555 to 4,563 s each on 16 vCPUs (AMD EPYC, Intel Xeon)."]}